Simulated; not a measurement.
{"step": "CH3NC(CH3)(O)O* → CH3NC(CH3)O* + O*", "face": "Cu(111)", "about": "Part of a network of reactions for the thermal atomic layer deposition of Cu on itself. The slab was cut from the crystal at rev-vdW-DF2's lattice (a = 3.608 Å), and is 6.2 Å thick, with its lowest 50% of atoms held. In rev-vdW-DF2's tests of this slab with Cl, CO and an adatom, a finer k-mesh than the energies' moved an energy of adsorption by up to 0.02 eV (1.4%), a wider cell (where the site was the same) by 0.03 eV (2.2%), and more held layers by 0.04 eV (3.0%), where the percentages are of those energies' mean size.", "method": "Plane-wave PAW DFT in our DFT code. rev-vdW-DF2 made the structures and vibrations, from starts that learned potentials proposed, and r²SCAN+rVV10, optB88-vdW and RPBE are single points on those structures. optB88-vdW is close kin to rev-vdW-DF2, so their agreement shows little, and RPBE has no dispersion, so it binds large fragments too weakly. A star marks what is adsorbed. Each fragment is alone in its cell on a clean face, where a film that grows is crowded and rough. Energies are electronic, with no zero-point energy unless they say so. The slab is Cu64, with its lowest 32 atoms held, in a cell of 0.90 nm² by 25 Å, with a dipole correction. Its k-mesh is 2×2 shifted for structures and 4×4 shifted for energies, which are extrapolated from a Gaussian smearing of 0.2 eV. Each energy had a search for lower electronic states. rev-vdW-DF2's also tested for a magnet, and the other methods have spin only where it found one. Wavenumbers are with the slab held still, so by the reduced mass the stretch of a bond to one of its atoms is too low, by up to about half where that atom is much the lighter. Reactants and products are each at their lowest found, and apart, from runs that aren't among those timed here. Atoms count as bonded within 1.22 times the sum of their covalent radii plus 0.1 Å, and hollows of different stacking aren't told apart.", "search": "The learned potential PET-MAD began 18 scans and 40 guesses with the bonds half made, and refined the lowest, which it also tried at 24 other places. Another learned potential climbed from 32 copies of the lowest tops. DFT tried 4 of the lowest paths, and a lower one may exist. Moves between sites and conformers are taken to be faster than the step. One calculator jumped between all these structures, which is the likely cause of any warning on its trajectory's energy.", "known_errors": ["Against 15 barriers of small molecules on Ru, Rh, Ir and NiAl, derived from measurements (three are those of functionals that match molecular beams, one of them RPBE), the mean absolute error was 0.41 eV (46% of the mean size) in rev-vdW-DF2, 0.50 (55%) in r²SCAN+rVV10, 0.35 (39%) in optB88-vdW and 0.16 (18%) in RPBE. On average rev-vdW-DF2 put the 7 from the gas 0.56 eV (77%) too low, the 5 splittings on the surface 0.29 eV (31%) too low and the 3 recombinations 0.28 eV (22%) too high. In rev-vdW-DF2, 29 differences between them of over 0.2 eV (0.87 on average) were 58% off, and 86% had the right sign. So rev-vdW-DF2 missed our pass mark (0.2 eV and 25%, with differences under 50% off and 85% right in sign). RPBE met it. Trends between faces are barely tested. No measured case had a halogen, a precursor or a large ligand, or was on Mo or a silicide.", "A random 162 steps were searched again on PET-MAD alone, about three times as hard and from another seed. In rev-vdW-DF2 its top was over 0.1 eV lower (about 14% of a typical barrier) in 24, and that much higher in 11. Only 10 of the lower ones were converged saddles that lead to the products, and those were at most 0.5 eV lower.", "As a test of the program alone, VASP made r²SCAN+rVV10 single points on the same structures for 1099 steps of smaller fragments without spin. Its barriers differed from our DFT code's by a mean 0.004 eV (0.6% of their mean size), and by at most 0.03."], "outcome": "The top is a saddle that was converged on DFT's forces, with a negative curvature along its mode. DFT relaxations from its two sides gave the structures before and after it. Those could stop at 0.05 eV/Å, so either may be a shelf and no true minimum.", "top_above_the_reactants_eV": {"rev-vdW-DF2": 0.14, "r²SCAN+rVV10": 0.2, "optB88-vdW": 0.15, "RPBE": 0.07, "range": "0.13 eV, 93% of their mean size (0.06 eV without RPBE)"}, "reaction_energy_eV": {"rev-vdW-DF2": -1.14, "r²SCAN+rVV10": -1.12, "optB88-vdW": -1.18, "RPBE": -1.53, "range": "0.41 eV, 33% of their mean size (0.06 eV without RPBE)", "signs": "agree"}, "rates": {"about": "By transition-state theory, at kT/h over the highest in free energy of the top and the two sides, with no tunnelling, diffusion or count of equivalent paths. Where two fragments meet, a constant is per site, and is to be multiplied by both coverages. The adsorbate's atoms vibrate harmonically on a rigid slab, with imaginary modes and those under 50 cm⁻¹ raised to that, which understates the entropy of what is loosely bound.", "°C": [200, 300, 400], "forward": {"rev-vdW-DF2_zero_point_change_to_the_top_eV": -0.02, "rev-vdW-DF2_prefactor_over_the_top_at_300_°C_per_s": "6.8e+12", "log10_rate_constant_per_s": {"rev-vdW-DF2": [11.4, 11.7, 11.9], "r²SCAN+rVV10": [10.9, 11.2, 11.5], "optB88-vdW": [11.4, 11.7, 11.9], "RPBE": [12.3, 12.4, 12.5], "range": [1.4, 1.2, 1.0], "range_without_RPBE": [0.5, 0.5, 0.4]}}, "backward": {"rev-vdW-DF2_zero_point_change_to_the_top_eV": -0.04, "rev-vdW-DF2_prefactor_over_the_top_at_300_°C_per_s": "2.3e+11", "log10_rate_constant_per_s": {"rev-vdW-DF2": [-2.0, 0.4, 2.0], "r²SCAN+rVV10": [-2.3, 0.1, 1.8], "optB88-vdW": [-2.4, 0.0, 1.7], "RPBE": [-5.2, -2.3, -0.3], "range": [3.2, 2.7, 2.3], "range_without_RPBE": [0.4, 0.4, 0.3]}}}, "in_rev-vdW-DF2": {"apart": {"CH3NC(CH3)(O)O*": "N to 2 Cu; C to 1 Cu; O to 3 Cu (×2)", "CH3NC(CH3)O*": "N to 1 Cu; O to 1 Cu", "O*": "O to 3 Cu"}, "along_the_path": {"before": {"eV_against_the_top_on_the_structures_mesh": -0.04, "parting_C6–O11_Å": 1.48, "bonded": "N to 2 Cu; O to 2 Cu; O to 1 Cu"}, "top": {"eV_against_the_top_on_the_structures_mesh": 0.0, "parting_C6–O11_Å": 1.64, "bonded": "N to 2 Cu; O to 3 Cu; O to 1 Cu"}, "after": {"eV_against_the_top_on_the_structures_mesh": -1.24, "parting_C6–O11_Å": 3.48, "bonded": "N to 1 Cu; O to 3 Cu; O to 1 Cu"}}, "at_the_top": {"bonds_to_the_slab_Å": {"N5–Cu(s)": [2.03, 2.07], "O11–Cu(s)": [1.94, 2.02, 2.22], "O12–Cu(s)": [1.91]}, "own_bonds_Å": {"C1–N5": 1.47, "N5–C6": 1.48, "C6–C7": 1.52, "C6–O11": 1.64, "C6–O12": 1.32}, "bader_charge_e": -1.42, "bader_charges_e": {"C1": 0.32, "N5": -0.98, "C6": 1.18, "C7": 0.04, "O11": -0.95, "O12": -1.11}, "work_function_eV": {"clean": 5.02, "with_it": 4.67}, "d_band_centre_of_the_bonded_atoms_when_clean_eV": -2.44, "largest_move_of_a_slab_atom_Å": 0.25, "wavenumbers_cm-1": "283i 90 105 124 178 211 232 269 285 301 354 421 442 546 561 590 730 939 1007 1046 1066 1085 1123 1245 1344 1383 1402 1420 1434 1441 2872 2927 2946 2962 3037 3057", "structure_Å": "C1 0.00 0.00 2.64; H2 -0.56 -0.83 2.17; H3 1.01 -0.37 2.89; H4 -0.52 0.24 3.59; N5 0.01 1.16 1.74; C6 0.78 2.32 2.21; C7 1.21 2.32 3.67; H8 1.81 1.44 3.93; H9 1.81 3.22 3.83; H10 0.32 2.37 4.32; O11 2.19 2.14 1.40; O12 0.25 3.48 1.85; Cu(s) -1.36 1.24 0.24; Cu(s) 1.17 1.05 0.03; Cu(s) 3.73 1.19 0.11; Cu(s) 2.50 3.49 0.04; Cu(s) -0.17 3.55 -0.01"}}, "run_times": ["a search for a fragment's poses with the learned potential PET-MAD (76 atoms): 779 s on 16 vCPUs (AMD EPYC).", "a search for a step's saddles with the learned potential PET-MAD (76 atoms): 2,100 s on 16 vCPUs (AMD EPYC).", "rev-vdW-DF2 search for a saddle and its ends in our DFT code, with the learned potential PET-MAD choosing the steps, 2 runs (76 atoms): 474 to 878 s each on 16 vCPUs (Intel Xeon).", "rev-vdW-DF2 relaxation of a slab in our DFT code (64 atoms): 33 s on 16 vCPUs (AMD EPYC).", "rev-vdW-DF2 single point on a slab in our DFT code, with a search for lower electronic states, 3 runs (64 to 76 atoms): 22 to 467 s each on 16 vCPUs (AMD EPYC).", "r²SCAN+rVV10 single point on a slab in our DFT code, with a search for lower electronic states, 2 runs (64 to 76 atoms): 210 to 517 s each on 16 vCPUs (AMD EPYC, Intel Xeon).", "optB88-vdW single point on a slab in our DFT code, with a search for lower electronic states, 2 runs (64 to 76 atoms): 73 to 88 s each on 16 vCPUs (AMD EPYC, Intel Xeon).", "RPBE single point on a slab in our DFT code, with a search for lower electronic states, 2 runs (64 to 76 atoms): 50 to 191 s each on 16 vCPUs (AMD EPYC, Intel Xeon).", "searches for saddles and their ends with a learned potential, and not DFT (76 atoms): 19 s on one shared H100.", "rev-vdW-DF2 force constants of an adsorbate by finite differences in our DFT code, 2 runs (76 atoms): 928 to 1,866 s each on 16 vCPUs (Intel Xeon)."]}